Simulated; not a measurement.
{"formula": "Ni4Pt7Al", "space_group": "P-1", "property": "magnetic ground state among collinear orders", "method": {"name": "r²SCAN", "program": "dft", "known_error": "On metals of V to Ni other than oxides and halides in our tests, it told rightly whether a magnet has a net moment or is an antiferromagnet in 82 of 96, made strong magnets' net moments 14% too large on average, and gave moments to 13 of 22 that have no magnetic order. Its competing phases and elements may have used any of our builds. Put on one zero, their energies agreed within 0.13 meV per atom in nine of ten, but about one magnetic run in fifty ended in another state."}, "notes": ["The moments are spins alone, and a site's is that within a sphere whose radius is about 0.4 of its atom's shortest bond.", "A label such as Ni1 counts that element's sites, in the structure's order.", "The values with spin–orbit coupling rest on a further run, with no atom moved and the spins started along c. All the others leave it out.", "Moments that are too large can reverse the polarisation's sign, as they do in iron.", "In our tests r²SCAN made most magnetic metals' net moments too large, a few by over half. A weak moment can be several times too large, and even a large one may not be real."], "caution": "Some of these results are doubtful; see the notes after them.", "values": {"magnetic_order": "ferromagnetic", "kind_of_order_is_decided_in_this_method": true, "net_moment_μB_per_formula_unit": 4.93, "magnetisation_T": 0.35, "site_moments_μB": {"Ni1": 0.86, "Ni2": 0.92, "Pt1": 0.22, "Pt2": 0.31, "Pt3": 0.28, "Pt4": 0.19}, "spin_polarisation_at_fermi_level_percent": -54, "with_spin_orbit": {"sizes_of_spin_moments_μB": {"Ni": 0.86, "Pt": {"from": 0.18, "to": 0.29}}, "net_spin_moment_μB_per_formula_unit": 4.72}, "without_it_on_the_same_k_points": {"sizes_of_spin_moments_μB": {"Ni": 0.91, "Pt": {"from": 0.2, "to": 0.32}}, "net_spin_moment_μB_per_formula_unit": 5.08}, "list_of_orders": [{"order": "parallel spins", "energy_meV_per_magnetic_atom": 0}, {"order": "spins opposed in none of the Ni2–Ni2 pairs at 2.58 Å, none of the Ni1–Ni2 pairs at 2.60 Å, none of the Ni1–Ni1 pairs at 2.72 Å and 1/3 of the Ni1–Ni2 pairs at 4.63 Å", "energy_meV_per_magnetic_atom": 18.9}, {"order": "spins opposed in none of the Ni2–Ni2 pairs at 2.58 Å, all of the Ni1–Ni2 pairs at 2.60 Å, all of the Ni1–Ni1 pairs at 2.72 Å and none of the Ni1–Ni2 pairs at 4.63 Å", "energy_meV_per_magnetic_atom": 40}, {"order": "spins opposed in all of the Ni2–Ni2 pairs at 2.58 Å, none of the Ni1–Ni2 pairs at 2.60 Å, none of the Ni1–Ni1 pairs at 2.72 Å and 1/3 of the Ni1–Ni2 pairs at 4.63 Å", "energy_meV_per_magnetic_atom": 47}]}, "structure": {"cell": {"a": 4.711, "b": 5.357, "c": 7.117, "alpha": 76.44, "beta": 71.38, "gamma": 87.99}, "sites": [["Ni", "2i", 0.1707, 0.9155, 0.3356], ["Ni", "2i", 0.3458, 0.3335, 0.6606], ["Pt", "1a", 0, 0, 0], ["Pt", "2i", 0.1592, 0.4187, 0.3398], ["Pt", "2i", 0.3224, 0.8326, 0.6662], ["Pt", "2i", 0.4801, 0.2497, 0.9992], ["Al", "1c", 0, 0.5, 0]], "relaxed_in": "r²SCAN", "starting_structure": "a calculated one from the Alexandria database"}, "ground_state": {"method": "r²SCAN", "program": "dft", "energy_above_hull_meV_per_atom": 81}, "notes_on_the_results": {"notes": ["By their coarse meshes of k-points, the list's energies can be several meV off.", "The polarisation is averaged over about 0.1 eV, and is negative since it favours the minority spin.", "This is the lowest state found from 35 collinear starts. The list's distances and energies, per Ni, are from rougher runs with fewer k-points, on the structure relaxed from parallel spins. With the two compared states relaxed and with the full k-points, the best other state lies 18.2 meV per Ni higher. The list leaves out further states, from +41 up."]}}